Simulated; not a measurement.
{"formula": "La8Mg2Al", "space_group": "C2/m", "property": "orbital make-up of the electronic states", "method": {"name": "r²SCAN, with Löwdin's projections of the states", "program": "our DFT code", "known_error": "In our tests on 61 crystals, our DFT code and VASP agreed within 0.05 eV on a centre and 1 point on a share nine times in ten, but another choice of orbitals often changes a share by 10 to 60% of itself, and typically moves a centre by 0.1 eV, or by 0.3 for an early metal's d and 0.7 for a metal's p."}, "notes": ["Our DFT code projects the states on free atoms' orbitals, made orthogonal by Löwdin's method, and our own script averages over energy, so counts and shares are approximate.", "A shell's centre is the mean energy of the middle 80% of its filled states, over all its element's atoms, and its marks are the means around their 10% and 90% points. Its count includes its share of the bonds, so a formally empty shell has one too.", "Energies are from the Fermi level, and states are counted down to −12 eV, or −17 for La 5d and Al 3p. A shell may have gaps between its marks, so its centre is a mean and needn't be a level. Weight in a distant band can pull a mark far out, and the centre too.", "Densities of states are of both spins, and are converged to about 5%, except beside narrow peaks and in dips. Those at the Fermi level are averaged over about 0.1 eV, so beside a steep edge they take in its tail.", "The rest of the states lies in shells that aren't named, such as most elements' outer s, or in no orbital, as between the atoms. Most metals' empty p shells aren't projected on, so their neighbours' counts and shares take in part of that weight.", "The d shell of La is wide enough to take in part of the neighbours' states, so its weight in the filled states and at the Fermi level can be too high.", "The f shell of La is empty in the free atom, so its count is mixed in from other states, and its weight in the filled states and at the Fermi level depends much on the projection."], "values": {"filled_shells": {"La 5d": {"electrons_per_atom": 2.4, "centre_eV": -0.98, "lower_mark_eV": -2.4, "upper_mark_eV": -0.2}, "La 4f": {"electrons_per_atom": 0.1, "centre_eV": -0.63, "lower_mark_eV": -1.6, "upper_mark_eV": -0.1}, "Al 3p": {"electrons_per_atom": 2.1, "centre_eV": -1.29, "lower_mark_eV": -2.1, "upper_mark_eV": -0.4}}, "states_at_the_fermi_level_per_eV_per_atom": 1.03, "mean_states_per_eV_per_atom_in_ranges_from_the_fermi_level": {"−1.5 to 0 eV": 1.22, "−0.3 to 0 eV": 1.06, "0 to 0.3 eV": 0.98, "0 to 1.5 eV": 1.45}, "shares_at_the_fermi_level_percent": {"La 5d": 72, "La 4f": 8, "Al 3p": 4, "the rest": 16}, "states_at_the_fermi_level_per_eV_per_atom_of_its_element": {"La 5d": 1.02, "La 4f": 0.11, "Al 3p": 0.47}}, "structure": {"cell": {"a": 17.216, "b": 5.554, "c": 9.027, "beta": 120.92}, "sites": [["La", "4i", 0.0868, 0, 0.4342], ["La", "4i", 0.1796, 0, 0.9531], ["La", "4i", 0.3688, 0, 0.821], ["La", "4i", 0.4275, 0, 0.2797], ["Mg", "4i", 0.2692, 0, 0.3883], ["Al", "2a", 0, 0, 0]], "relaxed_in": "r²SCAN", "starting_structure": "a calculated one from the Alexandria database"}, "ground_state": {"method": "r²SCAN", "program": "our DFT code", "energy_above_hull_meV_per_atom": 47, "magnetic_order": "none"}, "notes_on_the_results": {"notes": ["Within 1.5 eV of the Fermi level the density of states, per eV and atom and averaged over about 0.1 eV, is highest (2.35) at the upper end of that range. Within 1.5 eV of the Fermi level it is lowest (0.87) at the lower end of that range."]}, "run_times": {"this_property": ["Our DFT code, r²SCAN single point with density of states (11 atoms, 245 k-points, 1,521-point k-mesh for the density of states): 94 s on 16 vCPUs (AMD EPYC)."]}}